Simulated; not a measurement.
{"formula": "KICl2", "space_group": "P2_1/c", "property": "band gap", "method": {"name": "HSE06, without phonons or spin–orbit coupling, but for the values that name the coupling", "program": "dft", "known_error": "In our tests on 150 semiconductors to which it gave 1 to 4 eV, HSE06 missed the measured gap by 0.3 eV on average, and was up to about 1 eV too narrow in ionic ones."}, "notes": ["HSE06's band edges were sought on its k-mesh, at points where the ground state's bands lie at or near their edges, and where its own levels pointed to a narrower gap. So a place that symmetry doesn't fix is usually taken from those bands, and is only rough.", "The change that spin–orbit coupling makes to the gap is from HSE06 made self-consistent with it.", "HSE06's band edges weren't searched for again with the coupling, so its gap with that may really be narrower.", "In our tests on 16 gaps under 4 eV, HSE06 with the coupling was 0.2 eV narrower than measured on average, and it can be 1 eV narrower in an ionic crystal.", "Coordinates of k are in the reciprocal axes of the conventional cell."], "caution": "The crystal's structure or ground state is in some doubt; see the notes after the results.", "structure": {"cell": {"a": 8.359, "b": 10.694, "c": 12.018, "beta": 107.04}, "sites": [["K", "4e", 0.0293, 0.1947, 0.4085], ["K", "4e", 0.4574, 0.066, 0.1899], ["I", "4e", 0.137, 0.5158, 0.3857], ["I", "4e", 0.2842, 0.5926, 0.9182], ["Cl", "4e", 0.0982, 0.1787, 0.1618], ["Cl", "4e", 0.2438, 0.0169, 0.5975], ["Cl", "4e", 0.3162, 0.6947, 0.7321], ["Cl", "4e", 0.3701, 0.1504, 0.9297]], "relaxed_in": "r²SCAN+rVV10", "starting_structure": "a calculated one from the Materials Project"}, "values": {"band_gap_eV": 3.46, "gap_type": "indirect", "valence_top_at": "zone-boundary point k = (0.5, 0.5, 0)", "conduction_bottom_at": "near k = (0.24, 0, −0.52)", "least_direct_gap_eV": 3.5, "least_direct_gap_at": "near k = (0.33, 0, −0.5)", "band_gap_with_spin_orbit_eV": 3.31, "least_direct_gap_with_spin_orbit_eV": 3.37}, "ground_state": {"method": "r²SCAN+rVV10", "program": "dft", "energy_above_hull_meV_per_atom": 0, "band_gap_eV": 2.62, "band_gap_with_spin_orbit_eV": 2.48, "magnetic_order": "none"}, "notes_on_the_results": {"notes": ["The remaining notes are on the crystal's structure and ground state.", "The ground state's band edges weren't searched for again with spin–orbit coupling, so its gap with that may be too wide."]}, "run_times": {"this_property": ["HSE06 single point with band energies, 2 runs (32 atoms): 34 s (6 k-points, bands at 9 k-points) and 36 s (4 k-points, bands at 4 k-points) on 32 vCPUs (AMD EPYC).", "HSE06+SOC single point with band energies (32 atoms, 4 k-points, bands at 4 k-points): 3.7 min on 32 vCPUs (AMD EPYC).", "Together these used 2.6 vCPU-hours."]}}